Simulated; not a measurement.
{"formula": "CuFeF6", "space_group": "R-3", "property": "magnetic ground state among collinear orders", "method": {"name": "r²SCAN+U (U = 2.5 eV on Fe)", "program": "dft", "known_error": "On oxides and halides with a U in our tests, it told rightly whether a magnet has a net moment or is an antiferromagnet in 158 of 184, missed measured ordered moments by 0.3 μB on average, and gave an order to 10 of 11 that really have none. Its competing phases and elements may have used one too. Put on one zero, their energies agreed within 0.13 meV per atom in nine of ten, but about one magnetic run in fifty ended in another state."}, "notes": ["The moments are spins alone, and a site's is that within a sphere whose radius is about 0.4 of its atom's shortest bond."], "caution": "Some of these results are doubtful; see the notes after them.", "structure": {"cell": {"a": 4.998, "c": 13.205}, "sites": [["Cu", "3a", 0, 0, 0], ["Fe", "3b", 0, 0, 0.5], ["F", "18f", 0.0036, 0.3873, 0.7494]], "relaxed_in": "r²SCAN+U (U = 2.5 eV on Fe)", "starting_structure": "a calculated one from the Alexandria database"}, "values": {"magnetic_order": "ferrimagnetic", "kind_of_order_is_decided_in_this_method": true, "net_moment_μB_per_formula_unit": 3.0, "magnetisation_T": 0.37, "site_moments_μB": {"Cu": -1.19, "Fe": 4.01, "F": -0.03}, "list_of_orders": [{"order": "the ground state's order (spins opposed in all of the Cu–Fe pairs at 3.58 Å and none of the Cu–Cu pairs at 4.89 Å)", "energy_meV_per_magnetic_atom": -169}, {"order": "spins opposed in 2/3 of the Cu–Fe pairs at 3.58 Å and 2/3 of the Cu–Cu pairs at 4.89 Å", "energy_meV_per_magnetic_atom": -114}, {"order": "spins opposed in half of the Cu–Fe pairs at 3.58 Å and none of the Cu–Cu pairs at 4.89 Å", "energy_meV_per_magnetic_atom": -90}, {"order": "parallel spins", "energy_meV_per_magnetic_atom": 0}]}, "ground_state": {"method": "r²SCAN+U", "program": "dft", "energy_above_hull_meV_per_atom": 0}, "notes_on_the_results": {"notes": ["By their coarse meshes of k-points, the list's energies can be several meV off.", "Spins are opposed in all of the Cu–Fe pairs at 3.63 Å and in none of the Cu–Cu pairs at 5.00 Å. The pairs that F bridges at over 140° are Cu–F–Fe at 3.63 Å (145°), all opposed.", "This is the lowest state found from seven collinear starts. The list's distances and energies, per Cu or Fe atom, are from rougher runs with fewer k-points, on the structure relaxed from parallel spins. With the two compared states relaxed and with the full k-points, this state lies 196 meV per Cu or Fe atom below parallel spins. The list leaves out further states, from −90 up.", "The crystal has moments on Cu, which has no U, and in our tests on such compounds the gap in r²SCAN+U was typically a third of HSE06's."]}}